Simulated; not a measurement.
{"formula": "C15H11N3O4S", "space_group": "P2_1", "property": "Bader charges", "method": {"name": "r²SCAN+rVV10, with Bader's analysis of the density", "program": "our DFT code", "known_error": "In our tests on over 100 crystals, our DFT code's and VASP's mean charges of an element differed by 0.01 e in the median, and by about 0.3 e at most, in perchlorates, where our DFT code's match a calculation with all the electrons."}, "notes": ["Sites are numbered by element in the order of the structure's list, and are given only where an element's atoms differ by 0.05 e or more.", "A Bader charge is not an oxidation state: in a salt it's usually smaller, and in an alloy it also counts how the atoms share the space.", "Our own script averages the atoms' charges, and gives any maximum of the density on a bond between two like atoms of a non-metal or metalloid to those atoms."], "caution": "The crystal's structure or ground state is in some doubt; see the notes after the results.", "values": {"mean_charges_e": {"C": 0.1, "H": 0.13, "O": -0.94, "N": -0.78, "S": 3.19}, "charges_of_unlike_sites_e": {"C1": -0.01, "C2": -0.02, "C3": 0.02, "C4": -0.04, "C5": 0.0, "C6": 0.22, "C7": -0.2, "C8": -0.02, "C9": 0.37, "C10": 0.61, "C11": 0.01, "C12": 0.53, "C13": -0.04, "C14": 0.01, "C15": -0.02, "H1": 0.08, "H2": 0.07, "H3": 0.14, "H4": 0.06, "H5": 0.17, "H6": 0.07, "H7": 0.1, "H8": 0.07, "H9": 0.5, "H10": 0.13, "H11": 0.12, "O1": -1.39, "O2": -0.5, "O3": -0.49, "O4": -1.38, "N1": 0.38, "N2": -1.43, "N3": -1.3}, "mean_basin_volumes_Å3": {"C": 10.5, "H": 5.9, "O": 17.1, "N": 11.8, "S": 5.5}}, "structure": {"cell": {"a": 4.916, "b": 20.095, "c": 6.859, "beta": 99.56}, "sites": [["C", "2a", 0.0011, 0, 0.4636], ["C", "2a", -0.0226, 0.2495, 0.6263], ["C", "2a", 0.0121, 0.4649, 0.7117], ["C", "2a", 0.0684, 0.2682, 0.4557], ["C", "2a", 0.0891, 0.1937, 0.7341], ["C", "2a", 0.1878, 0.9171, 0.2756], ["C", "2a", 0.2126, 0.9857, 0.6199], ["C", "2a", 0.2706, 0.2296, 0.3834], ["C", "2a", 0.2864, 0.1552, 0.6673], ["C", "2a", 0.3516, 0.6468, 0.7449], ["C", "2a", 0.3977, 0.902, 0.4313], ["C", "2a", 0.3778, 0.1712, 0.4868], ["C", "2a", 0.3724, 0.2456, 0.2087], ["C", "2a", 0.4099, 0.9368, 0.607], ["C", "2a", 0.4385, 0.7044, 0.8548], ["H", "2a", -0.0158, 0.3114, 0.3718], ["H", "2a", 0.0244, 0.1808, 0.8725], ["H", "2a", 0.1516, 0.5379, 0.5214], ["H", "2a", 0.1832, 0.7774, 0.3199], ["H", "2a", 0.1717, 0.4748, 0.837], ["H", "2a", 0.2056, 0.6132, 0.7968], ["H", "2a", 0.3006, 0.2904, 0.1276], ["H", "2a", 0.3567, 0.7157, 0.9881], ["H", "2a", 0.3943, 0.5896, 0.2475], ["H", "2a", 0.4297, 0.4267, 0.268], ["H", "2a", 0.4516, 0.3642, 0.5861], ["O", "2a", 0.0219, 0.5564, 0.1349], ["O", "2a", 0.0148, 0.392, 0.0446], ["O", "2a", 0.3692, 0.8431, 0.0742], ["O", "2a", 0.4288, 0.0018, 0.9889], ["N", "2a", 0.18, 0.8816, 0.0886], ["N", "2a", 0.4145, 0.102, 0.7811], ["N", "2a", 0.4365, 0.6306, 0.5789], ["S", "2a", 0.2478, 0.0354, 0.8349]], "relaxed_in": "r²SCAN+rVV10", "starting_structure": "a measured one from the Crystallography Open Database"}, "ground_state": {"method": "r²SCAN+rVV10", "program": "our DFT code", "energy_above_hull_meV_per_atom": 344, "magnetic_order": "none"}, "notes_on_the_results": {"notes": ["The remaining notes are on the crystal's structure and ground state.", "Its volume ends 6% smaller than in the measured structure from which it began. The calculation leaves out thermal and zero-point expansion.", "In our tests on crystals of molecules, so narrow a gap in r²SCAN+rVV10 was typically 25 to 40% narrower than HSE06's, which may itself be too narrow."]}, "run_times": {"this_property": ["Our DFT code, r²SCAN+rVV10 single point with Bader charges (68 atoms, 72 k-points): 79 s on 16 vCPUs (Intel Xeon)."]}}